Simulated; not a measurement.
{"formula": "BaSr(SeO3)2", "space_group": "R-3", "property": "Bader charges", "method": {"name": "r²SCAN, with Bader's analysis of the density", "program": "our DFT code", "known_error": "In our tests on over 100 crystals, our DFT code's and VASP's mean charges of an element differed by 0.01 e in the median, and by about 0.3 e at most, in perchlorates, where our DFT code's match a calculation with all the electrons."}, "notes": ["A Bader charge is not an oxidation state: in a salt it's usually smaller, and in an alloy it also counts how the atoms share the space.", "Our own script averages the atoms' charges, and gives any maximum of the density on a bond between two like atoms of a non-metal or metalloid to those atoms.", "The remaining notes are on the crystal's structure and ground state.", "The gap in r²SCAN is typically 20 to 30% too narrow, by our tests."], "structure": {"cell": {"a": 5.862, "c": 18.12}, "sites": [["Ba", "3a", 0, 0, 0], ["Sr", "3b", 0, 0, 0.5], ["Se", "6c", 0, 0, 0.2084], ["O", "18f", 0.034, 0.2795, 0.2475]], "relaxed_in": "r²SCAN", "starting_structure": "a calculated one from the Alexandria database"}, "values": {"mean_charges_e": {"Ba": 1.71, "Sr": 1.66, "Se": 1.97, "O": -1.22}, "mean_basin_volumes_Å3": {"Ba": 26.8, "Sr": 17.1, "Se": 14.6, "O": 17.7}}, "ground_state": {"method": "r²SCAN", "program": "our DFT code", "energy_above_hull_meV_per_atom": 95, "magnetic_order": "none"}, "run_times": {"this_property": ["Our DFT code, r²SCAN single point with Bader charges (10 atoms, 245 k-points): 12 s on 4 vCPUs (AMD EPYC)."]}}